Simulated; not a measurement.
{"formula": "Tl2MnSnTe4", "space_group": "I-42m", "property": "piezoelectric response", "method": {"name": "r²SCAN+rVV10, from the Berry phases and stresses of strained cells, the Born charges and the vibrations at Γ, at 0 K, with those charges from Berry phases, and with the electronic permittivity in PBEsol+U (U = 3.9 eV on Mn), in its magnetic order", "program": "dft", "known_error": "In our tests of r²SCAN on three crystals like wurtzite, d₃₃ was 2 to 20% from the measured one, and a soft crystal's coefficients, or those whose electrons' and atoms' parts largely cancel, can be much further off; none of those tests was on a magnet."}, "notes": ["The coefficients are the independent ones of one domain, in Voigt's notation, with x along a and y in the plane of a and b. e is for a held strain, and d for a free crystal. Both change sign in the inverted crystal.", "The values leave out spin–orbit coupling.", "The remaining notes are on the crystal's structure and ground state.", "Without a U, the gap in r²SCAN+rVV10 of a compound with moments on an open d shell can be several times too narrow.", "With spin–orbit coupling a gap in r²SCAN+rVV10 is usually too narrow, so it needn't be nearer the real one than the gap without.", "r²SCAN+rVV10 can choose the wrong magnetic order, or give one to a crystal that really has none."], "caution": "Some of these results are doubtful; see the notes after them.", "values": {"largest_longitudinal_e_C_per_m2": 0.07, "largest_longitudinal_d_pC_per_N": 2.3, "largest_shear_d_pC_per_N": 4.5, "size_of_hydrostatic_d_pC_per_N": 0.0, "largest_longitudinal_g_mV_m_per_N": 8.6, "largest_thickness_coupling_k2_percent": 0.0, "largest_shear_thickness_coupling_k2_percent": 0.1, "largest_clamped_film_e31f_C_per_m2": 0.08, "largest_harvesting_figure_GPa": 0.02, "e_C_per_m2": {"e14": 0.07, "e36": 0.04}, "d_pC_per_N": {"d14": 4.5, "d36": 3.1}, "elastic_constants_GPa": {"C11": 40.9, "C12": 17.9, "C13": 17.4, "C33": 58.1, "C44": 15.8, "C66": 14.0}}, "structure": {"cell": {"a": 8.52, "c": 7.067}, "sites": [["Tl", "4c", 0, 0.5, 0], ["Mn", "2a", 0, 0, 0], ["Sn", "2b", 0, 0, 0.5], ["Te", "8i", 0.1774, 0.1774, 0.2491]], "relaxed_in": "r²SCAN+rVV10", "starting_structure": "a measured one from the Crystallography Open Database"}, "ground_state": {"method": "r²SCAN+rVV10", "program": "dft", "energy_above_hull_meV_per_atom": 0, "magnetic_order": "antiferromagnetic"}, "notes_on_the_results": {"notes": ["Those differ slightly, which adds to the error of any difference between the runs, and can by itself fail a check.", "Perturbation theory here doesn't take r²SCAN with spin, so the electronic permittivity, on which k² and g rest in part, is PBEsol+U's. HSE06 gave no electronic permittivity. The response to a field didn't converge with the k-points of our usual mesh, and no finer one was run. So PBEsol stood in for HSE06, with a U of 3.9 eV on Mn. In our tests PBEsol+U's value was 8 to 34% above HSE06's in seven magnets, and 81% in one with a narrow gap, so it doesn't compare well with another crystal's in HSE06.", "The longitudinal e is largest in size along (x, y, z) = (0.58, 0.58, 0.58), at +0.07 C/m². Of that, +0.04 comes from the electrons with the atoms held, and +0.03 from the atoms' shifts.", "A plate's most nearly longitudinal thickness vibration has a coupling k² of under 0.1%, however the plate is cut. A shear thickness vibration's k² is up to 0.1%, with the normal along the lattice's [110]. Its motion is along (x, y, z) = (0.00, 0.00, 1.00), with an e of 0.07 C/m² in size and a stiffness at zero field of 15.8 GPa. The static permittivity along that normal is 27.2.", "In a film that its substrate holds in the plane, the transverse coefficient e₃₁,f, which is the charge on its faces for a stretch in the plane, is up to 0.08 C/m² in size, with the film's normal along (x, y, z) = (0.51, 0.72, 0.46). With that normal, e₃₁,f is −0.08 C/m² for a stretch along (x, y, z) = (−0.53, −0.16, 0.83), against −0.04 for one across that. Of the −0.08, −0.06 comes from the electrons with the atoms held, and −0.02 from the atoms' shifts. The harvesting figure e₃₁,f²/ε is under 0.1 GPa.", "In size, the largest longitudinal d is 2.3 pC/N, along (x, y, z) = (0.58, 0.58, 0.58). The largest voltage coefficient g of a plate with electrodes on its faces, which is d over the free crystal's permittivity, both along its normal, is 8.6 mV m/N, along (x, y, z) = (0.60, 0.60, 0.53). The largest shear coefficient of any cut is 4.5 pC/N in size, with the field along a, and the shear in the plane normal to the field. The crystal isn't polar, so an equal pressure on all sides gives no polarisation.", "No total e here reaches 0.1 C/m², and two programs' values can differ by 0.02 C/m², so e and the figures that follow from it are rough.", "A comparison in PBEsol, with a U of 3.9 eV on Mn, without dispersion forces, on the crystal relaxed again, gave no result. In PBEsol+U the least direct gap is only 0.23 eV, under our limit of 0.3 eV, below which the response to a field may not be converged. That relaxation, and any run in PBEsol with phonons or Berry phases, count in this record's times, but not in its values."]}, "run_times": {"this_property": ["r²SCAN+rVV10 finite-difference Γ-point phonons with their ground state (16 atoms, 72 k-points, spin-polarised): 11 min on 16 vCPUs (Intel Xeon).", "r²SCAN+rVV10 single point with Berry-phase polarisation, 10 runs (16 atoms, spin-polarised): from 26 s (150 k-points) to 2.8 min (252 k-points) on 16 vCPUs, summing to 16 min.", "r²SCAN+rVV10 single point with Berry-phase polarisation, 6 runs (16 atoms, 150 k-points, spin-polarised): 2.7 to 11 min each on 4 vCPUs, summing to 31 min.", "HSE06 single point (16 atoms, 3×3×3 k-mesh, spin-polarised): 55 s on 16 vCPUs (AMD EPYC).", "HSE06 DFPT permittivity and Born charges with their ground state (16 atoms, 3×3×3 k-mesh, spin-polarised): 31 min on 32 vCPUs (AMD EPYC).", "PBEsol+U single point, 7 runs (16 atoms, spin-polarised): from 13 s (3×3×3 k-mesh, light settings) to 42 s (128 k-points) on 4 vCPUs, summing to 2.6 min.", "PBEsol+U search for the lowest filling of the orbitals, 2 runs (16 atoms, 8 k-points, spin-polarised, light settings): 15 to 20 s each on 4 vCPUs.", "PBEsol+U single point with band energies, 4 runs (16 atoms, spin-polarised): from 46 s (96 k-points, bands at 6 k-points) to 3.1 min (72 k-points, bands at 55 k-points) on 4 vCPUs, summing to 5.9 min.", "PBEsol+U single point with band energies, 2 runs (16 atoms, 96 k-points, spin-polarised): 22 s (bands at 16 k-points) and 39 s (bands at 55 k-points) on 16 vCPUs (AMD EPYC).", "PBEsol+U DFPT permittivity and Born charges with their ground state (16 atoms, 72 k-points, further k-points of its own for the field's response, spin-polarised): 3.6 min on 16 vCPUs (AMD EPYC).", "r²SCAN+rVV10 finite-difference Γ-point phonons with their ground state (16 atoms, 300 k-points, spin-polarised): 36 min on 16 vCPUs (AMD EPYC).", "PBEsol+U relaxation, 2 runs (16 atoms, spin-polarised): 14 s (96 k-points, 2 steps) and 19 s (36 k-points, 7 steps) on 16 vCPUs (AMD EPYC).", "Together these used 38 vCPU-hours."]}}